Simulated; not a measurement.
{"material": "amorphous Zr₀.₈Hf₀.₂O₂ on 4H-SiC", "family": "amorphous insulators on GaN and silicon carbide", "design": {"channel": "4H-SiC", "host": "Zr", "guest": "Hf", "share": 0.2, "nitrogen": 0}, "what": "one periodic stack of amorphous Zr₀.₈Hf₀.₂O₂ and 4H-SiC(0001), with two interfaces", "formula": "Hf6Zr24C120H24O72Si120", "method": "Quenched from the melt with the learned potential PET-MAD, and partly relaxed in r²SCAN with the channel's inner planes held. The barriers use this stack's line-up, HSE06 edges for the channel, and dielectric-dependent PBE0 edges for the vibrating glass. The channel is two mirrored halves, whose backs are capped with hydrogen and face each other across a gap.", "check_against_measurements": {"summary": "Barriers for holes were compared with 18 photoemission values from three groups, mostly of simple oxides on GaN. A change of insulator within one group's values was 0.63 eV off, against 1.03 eV for predicting no change, but among the metal oxides alone it was hardly better than predicting no change. Barriers for electrons failed the same check (1.6 eV off, no better than no change), and oxynitrides, the interface's own dipole and the other properties are unchecked.", "properties": {"barrier for holes": {"bar": "missed, with an error in a change of 0.63 eV, where 0.5 was allowed and predicting no change gives 1.03", "least_change_taken_as_resolved": "0.65 eV"}}, "failed": {"barrier for electrons": "an error in a change of 1.63 eV, against a bar of 0.50 and 1.60 for predicting no change"}}, "known_limit": "Against 12 measured cases on GaN and SiC, ten of this method's conduction edges were within about 0.8 eV, as often high as low. MgO's was about 3 eV too low, and that of an oxide of Al and Ti 1.5 eV too high. So a change in the barrier for electrons between insulators was no better than predicting none.", "caveats": ["By our own rule, a cell is partly crystallised if its cations' strongest Bragg peak is over half a perfect crystal's. Glassy ones have 0.15 to 0.4 of it, and some lie between.", "The hybrid's gaps of these glasses can miss those of real films by about 2 eV either way. Silica's is 9.9 eV against a measured 8.9 (Afanas'ev and Stesmans, 2000), and MgO's barriers on GaN are 2.3 eV for holes and 0.1 for electrons, against a measured 1.2 and 2.8 (Supardan and colleagues, 2019)."], "quench_ps": 13.8, "partly_crystallised": false, "strongest_bragg_peak_of_the_cations": 0.424, "barriers_ev": {"electrons": 0.648, "holes": 1.738}, "r2scan_gap_at_one_k_point_ev": 2.304, "largest_force_left_ev_angstrom": 0.099, "structure_from_learned_potential": {"lattice_angstrom": [[9.228, 5.328, 0.0], [-9.228, 5.328, 0.0], [0.0, 0.0, 43.837]], "sites_fractional": [["Si", 0.0009, 0.5008, 0.6249], ["Si", 0.1617, 0.8335, 0.6249], ["Si", 0.9954, 0.0001, 0.6256], ["Si", 0.163, 0.3285, 0.627], ["Si", 0.3329, 0.6723, 0.627], ["Si", 0.328, 0.1637, 0.6261], ["Si", 0.4989, 0.501, 0.6182], ["Si", 0.6659, 0.8408, 0.6267], ["Si", 0.4971, 0.0011, 0.6263], ["Si", 0.6699, 0.336, 0.6265], ["Si", 0.8361, 0.6678, 0.6262], ["Si", 0.8339, 0.1695, 0.6253], ["C", 0.1667, 0.6685, 0.6109], ["C", 0.3309, 0.0001, 0.611], ["C", 0.1643, 0.1655, 0.6107], ["C", 0.3308, 0.5014, 0.6128], ["C", 0.4986, 0.8347, 0.6113], ["C", 0.499, 0.3327, 0.6122], ["C", 0.667, 0.6699, 0.6127], ["C", 0.8316, 0.0017, 0.6106], ["C", 0.6649, 0.1676, 0.6115], ["C", 0.8332, 0.5014, 0.6107], ["C", 0.9974, 0.8346, 0.6107], ["C", 0.0013, 0.3342, 0.6108], ["Si", 0.1669, 0.6674, 0.568], ["Si", 0.3325, 0.9997, 0.568], ["Si", 0.1655, 0.1658, 0.568], ["Si", 0.332, 0.5002, 0.5678], ["Si", 0.4997, 0.8341, 0.5683], ["Si", 0.4998, 0.3325, 0.5676], ["Si", 0.6675, 0.668, 0.5677], ["Si", 0.8331, 0.0007, 0.5679], ["Si", 0.6665, 0.1667, 0.5683], ["Si", 0.8337, 0.5002, 0.568], ["Si", 1.0, 0.8337, 0.5678], ["Si", 1.0, 0.3329, 0.568], ["C", 0.1667, 0.5, 0.5535], ["C", 0.3333, 0.8333, 0.5535], ["C", 0.1667, 1.0, 0.5535], ["C", 0.3333, 0.3333, 0.5535], ["C", 0.5, 0.6667, 0.5535], ["C", 0.5, 0.1667, 0.5535], ["C", 0.6667, 0.5, 0.5535], ["C", 0.8333, 0.8333, 0.5535], ["C", 0.6667, 1.0, 0.5535], ["C", 0.8333, 0.3333, 0.5535], ["C", 0.0, 0.6667, 0.5535], ["C", 0.0, 0.1667, 0.5535], ["Si", 0.1667, 0.5, 0.5103], ["Si", 0.3333, 0.8333, 0.5103], ["Si", 0.1667, 1.0, 0.5103], ["Si", 0.3333, 0.3333, 0.5103], ["Si", 0.5, 0.6667, 0.5103], ["Si", 0.5, 0.1667, 0.5103], ["Si", 0.6667, 0.5, 0.5103], ["Si", 0.8333, 0.8333, 0.5103], ["Si", 0.6667, 1.0, 0.5103], ["Si", 0.8333, 0.3333, 0.5103], ["Si", 0.0, 0.6667, 0.5103], ["Si", 0.0, 0.1667, 0.5103], ["C", 0.1667, 0.6667, 0.4959], ["C", 0.3333, 0.0, 0.4959], ["C", 0.1667, 0.1667, 0.4959], ["C", 0.3333, 0.5, 0.4959], ["C", 0.5, 0.8333, 0.4959], ["C", 0.5, 0.3333, 0.4959], ["C", 0.6667, 0.6667, 0.4959], ["C", 0.8333, 0.0, 0.4959], ["C", 0.6667, 0.1667, 0.4959], ["C", 0.8333, 0.5, 0.4959], ["C", 0.0, 0.8333, 0.4959], ["C", 0.0, 0.3333, 0.4959], ["Si", 0.1667, 0.6667, 0.4528], ["Si", 0.3333, 0.0, 0.4528], ["Si", 0.1667, 0.1667, 0.4528], ["Si", 0.3333, 0.5, 0.4528], ["Si", 0.5, 0.8333, 0.4528], ["Si", 0.5, 0.3333, 0.4528], ["Si", 0.6667, 0.6667, 0.4528], ["Si", 0.8333, 0.0, 0.4528], ["Si", 0.6667, 0.1667, 0.4528], ["Si", 0.8333, 0.5, 0.4528], ["Si", 0.0, 0.8333, 0.4528], ["Si", 0.0, 0.3333, 0.4528], ["C", 1.0, 0.5, 0.4386], ["C", 0.1667, 0.8333, 0.4386], ["C", 0.0, 0.0, 0.4386], ["C", 0.1667, 0.3333, 0.4386], ["C", 0.3333, 0.6667, 0.4386], ["C", 0.3333, 0.1667, 0.4386], ["C", 0.5, 0.5, 0.4386], ["C", 0.6667, 0.8333, 0.4386], ["C", 0.5, 1.0, 0.4386], ["C", 0.6667, 0.3333, 0.4386], ["C", 0.8333, 0.6667, 0.4386], ["C", 0.8333, 0.1667, 0.4386], ["Si", 1.0, 0.5, 0.3954], ["Si", 0.1667, 0.8333, 0.3954], ["Si", 0.0, 0.0, 0.3954], ["Si", 0.1667, 0.3333, 0.3954], ["Si", 0.3333, 0.6667, 0.3954], ["Si", 0.3333, 0.1667, 0.3954], ["Si", 0.5, 0.5, 0.3954], ["Si", 0.6667, 0.8333, 0.3954], ["Si", 0.5, 1.0, 0.3954], ["Si", 0.6667, 0.3333, 0.3954], ["Si", 0.8333, 0.6667, 0.3954], ["Si", 0.8333, 0.1667, 0.3954], ["C", 0.1667, 0.6667, 0.381], ["C", 0.3333, 0.0, 0.381], ["C", 0.1667, 0.1667, 0.381], ["C", 0.3333, 0.5, 0.381], ["C", 0.5, 0.8333, 0.381], ["C", 0.5, 0.3333, 0.381], ["C", 0.6667, 0.6667, 0.381], ["C", 0.8333, 0.0, 0.381], ["C", 0.6667, 0.1667, 0.381], ["C", 0.8333, 0.5, 0.381], ["C", 0.0, 0.8333, 0.381], ["C", 0.0, 0.3333, 0.381], ["H", 0.1667, 0.6667, 0.3566], ["H", 0.3333, 0.0, 0.3566], ["H", 0.1667, 0.1667, 0.3566], ["H", 0.3333, 0.5, 0.3566], ["H", 0.5, 0.8333, 0.3566], ["H", 0.5, 0.3333, 0.3566], ["H", 0.6667, 0.6667, 0.3566], ["H", 0.8333, 0.0, 0.3566], ["H", 0.6667, 0.1667, 0.3566], ["H", 0.8333, 0.5, 0.3566], ["H", 0.0, 0.8333, 0.3566], ["H", 0.0, 0.3333, 0.3566], ["Si", 0.0016, 0.5001, 0.9996], ["Si", 0.1675, 0.8363, 0.0001], ["Si", 0.0018, 0.0015, 0.9999], ["Si", 0.1692, 0.3348, 0.0018], ["Si", 0.3337, 0.6696, 0.0015], ["Si", 0.3346, 0.168, 0.0009], ["Si", 0.5019, 0.5012, 0.9992], ["Si", 0.6653, 0.8314, 0.9998], ["Si", 0.5038, 0.0004, 0.0004], ["Si", 0.6644, 0.3317, 0.9987], ["Si", 0.8358, 0.6657, 0.9985], ["Si", 0.8362, 0.1681, 0.0007], ["C", 0.1658, 0.6685, 0.0145], ["C", 0.3359, 0.0007, 0.014], ["C", 0.1677, 0.1668, 0.015], ["C", 0.337, 0.5033, 0.0146], ["C", 0.5016, 0.8342, 0.015], ["C", 0.5007, 0.3349, 0.0143], ["C", 0.669, 0.6668, 0.0133], ["C", 0.8332, 0.9988, 0.0139], ["C", 0.668, 0.1678, 0.014], ["C", 0.8331, 0.4981, 0.0132], ["C", 0.0003, 0.8335, 0.0139], ["C", 0.0013, 0.3347, 0.0147], ["Si", 0.1661, 0.667, 0.0575], ["Si", 0.3338, 1.0, 0.0574], ["Si", 0.1667, 0.1665, 0.0577], ["Si", 0.3345, 0.5007, 0.0576], ["Si", 0.5005, 0.8336, 0.0578], ["Si", 0.5003, 0.3339, 0.0573], ["Si", 0.6672, 0.6666, 0.0569], ["Si", 0.8332, 0.9995, 0.0572], ["Si", 0.6668, 0.1671, 0.0573], ["Si", 0.8331, 0.4995, 0.0568], ["Si", 0.9998, 0.833, 0.0571], ["Si", 0.9999, 0.3337, 0.0576], ["C", 0.1667, 0.5, 0.0717], ["C", 0.3333, 0.8333, 0.0717], ["C", 0.1667, 1.0, 0.0717], ["C", 0.3333, 0.3333, 0.0717], ["C", 0.5, 0.6667, 0.0717], ["C", 0.5, 0.1667, 0.0717], ["C", 0.6667, 0.5, 0.0717], ["C", 0.8333, 0.8333, 0.0717], ["C", 0.6667, 1.0, 0.0717], ["C", 0.8333, 0.3333, 0.0717], ["C", 0.0, 0.6667, 0.0717], ["C", 0.0, 0.1667, 0.0717], ["Si", 0.1667, 0.5, 0.1149], ["Si", 0.3333, 0.8333, 0.1149], ["Si", 0.1667, 1.0, 0.1149], ["Si", 0.3333, 0.3333, 0.1149], ["Si", 0.5, 0.6667, 0.1149], ["Si", 0.5, 0.1667, 0.1149], ["Si", 0.6667, 0.5, 0.1149], ["Si", 0.8333, 0.8333, 0.1149], ["Si", 0.6667, 1.0, 0.1149], ["Si", 0.8333, 0.3333, 0.1149], ["Si", 0.0, 0.6667, 0.1149], ["Si", 0.0, 0.1667, 0.1149], ["C", 0.1667, 0.6667, 0.1293], ["C", 0.3333, 0.0, 0.1293], ["C", 0.1667, 0.1667, 0.1293], ["C", 0.3333, 0.5, 0.1293], ["C", 0.5, 0.8333, 0.1293], ["C", 0.5, 0.3333, 0.1293], ["C", 0.6667, 0.6667, 0.1293], ["C", 0.8333, 0.0, 0.1293], ["C", 0.6667, 0.1667, 0.1293], ["C", 0.8333, 0.5, 0.1293], ["C", 0.0, 0.8333, 0.1293], ["C", 0.0, 0.3333, 0.1293], ["Si", 0.1667, 0.6667, 0.1723], ["Si", 0.3333, 0.0, 0.1723], ["Si", 0.1667, 0.1667, 0.1723], ["Si", 0.3333, 0.5, 0.1723], ["Si", 0.5, 0.8333, 0.1723], ["Si", 0.5, 0.3333, 0.1723], ["Si", 0.6667, 0.6667, 0.1723], ["Si", 0.8333, 0.0, 0.1723], ["Si", 0.6667, 0.1667, 0.1723], ["Si", 0.8333, 0.5, 0.1723], ["Si", 0.0, 0.8333, 0.1723], ["Si", 0.0, 0.3333, 0.1723], ["C", 1.0, 0.5, 0.1865], ["C", 0.1667, 0.8333, 0.1865], ["C", 0.0, 0.0, 0.1865], ["C", 0.1667, 0.3333, 0.1865], ["C", 0.3333, 0.6667, 0.1865], ["C", 0.3333, 0.1667, 0.1865], ["C", 0.5, 0.5, 0.1865], ["C", 0.6667, 0.8333, 0.1865], ["C", 0.5, 1.0, 0.1865], ["C", 0.6667, 0.3333, 0.1865], ["C", 0.8333, 0.6667, 0.1865], ["C", 0.8333, 0.1667, 0.1865], ["Si", 1.0, 0.5, 0.2297], ["Si", 0.1667, 0.8333, 0.2297], ["Si", 0.0, 0.0, 0.2297], ["Si", 0.1667, 0.3333, 0.2297], ["Si", 0.3333, 0.6667, 0.2297], ["Si", 0.3333, 0.1667, 0.2297], ["Si", 0.5, 0.5, 0.2297], ["Si", 0.6667, 0.8333, 0.2297], ["Si", 0.5, 1.0, 0.2297], ["Si", 0.6667, 0.3333, 0.2297], ["Si", 0.8333, 0.6667, 0.2297], ["Si", 0.8333, 0.1667, 0.2297], ["C", 0.1667, 0.6667, 0.2441], ["C", 0.3333, 0.0, 0.2441], ["C", 0.1667, 0.1667, 0.2441], ["C", 0.3333, 0.5, 0.2441], ["C", 0.5, 0.8333, 0.2441], ["C", 0.5, 0.3333, 0.2441], ["C", 0.6667, 0.6667, 0.2441], ["C", 0.8333, 0.0, 0.2441], ["C", 0.6667, 0.1667, 0.2441], ["C", 0.8333, 0.5, 0.2441], ["C", 0.0, 0.8333, 0.2441], ["C", 0.0, 0.3333, 0.2441], ["H", 0.1667, 0.6667, 0.2685], ["H", 0.3333, 0.0, 0.2685], ["H", 0.1667, 0.1667, 0.2685], ["H", 0.3333, 0.5, 0.2685], ["H", 0.5, 0.8333, 0.2685], ["H", 0.5, 0.3333, 0.2685], ["H", 0.6667, 0.6667, 0.2685], ["H", 0.8333, 0.0, 0.2685], ["H", 0.6667, 0.1667, 0.2685], ["H", 0.8333, 0.5, 0.2685], ["H", 0.0, 0.8333, 0.2685], ["H", 0.0, 0.3333, 0.2685], ["O", 0.3182, 0.3505, 0.7886], ["O", 0.5087, 0.5017, 0.9612], ["O", 0.3157, 0.0417, 0.8497], ["O", 0.1319, 0.1257, 0.8369], ["Zr", 0.1939, 0.9172, 0.7551], ["O", 0.5, 0.9016, 0.9038], ["O", 0.0159, 0.0084, 0.9628], ["Zr", 0.8453, 0.3775, 0.6917], ["O", 0.5136, 0.9506, 0.8448], ["O", 0.9802, 0.1349, 0.716], ["Zr", 0.4971, 0.0823, 0.877], ["O", 0.8112, 0.8219, 0.7144], ["O", 0.265, 0.2858, 0.7284], ["O", 0.1675, 0.3147, 0.6635], ["O", 0.361, 0.019, 0.7908], ["O", 0.1591, 0.7616, 0.8494], ["O", 0.0714, 0.0525, 0.8916], ["Zr", 0.3141, 0.8357, 0.6885], ["O", 0.8816, 0.4748, 0.8969], ["O", 0.0763, 0.3669, 0.847], ["O", 0.1414, 0.7285, 0.7194], ["Zr", 0.5723, 0.4688, 0.8603], ["O", 0.5136, 0.3038, 0.8229], ["O", 0.3802, 0.5765, 0.9141], ["O", 0.6336, 0.5246, 0.9088], ["O", 0.1898, 0.7479, 0.781], ["O", 0.6806, 0.3434, 0.6633], ["O", 0.0363, 0.8174, 0.9067], ["O", 0.5113, 0.9893, 0.9623], ["O", 0.9795, 0.192, 0.784], ["Zr", 0.8353, 0.6755, 0.7964], ["O", 0.1482, 0.4819, 0.7759], ["O", 0.1229, 0.9645, 0.7146], ["O", 0.5948, 0.6783, 0.8686], ["O", 0.3828, 0.9657, 0.7285], ["Hf", 0.9471, 0.0218, 0.8069], ["O", 0.7415, 0.2716, 0.8433], ["O", 0.8277, 0.0149, 0.8435], ["O", 0.1527, 0.8288, 0.6629], ["Zr", 0.1632, 0.1525, 0.6904], ["Zr", 0.6943, 0.0207, 0.9341], ["O", 0.6408, 0.5735, 0.7749], ["Zr", 0.6926, 0.3171, 0.8026], ["O", 0.4889, 0.5802, 0.7304], ["O", 0.0522, 0.3219, 0.9041], ["O", 0.0042, 0.4045, 0.7266], ["O", 0.3273, 0.6785, 0.9642], ["O", 0.2931, 0.2643, 0.9137], ["Hf", 0.8919, 0.3243, 0.8741], ["O", 0.1745, 0.346, 0.9652], ["O", 0.87, 0.4963, 0.7859], ["O", 0.6769, 0.1418, 0.7847], ["Zr", 0.1846, 0.4823, 0.9337], ["O", 0.9545, 0.8384, 0.8283], ["O", 0.3607, 0.6695, 0.8204], ["O", 0.6732, 0.8616, 0.6633], ["O", 0.1665, 0.6562, 0.9156], ["Zr", 0.9623, 0.6268, 0.9282], ["O", 0.8318, 0.1608, 0.9635], ["Zr", 0.0951, 0.9013, 0.8623], ["O", 0.8371, 0.1765, 0.6626], ["O", 0.8468, 0.6762, 0.6628], ["Zr", 0.3299, 0.8354, 0.9329], ["O", 0.7885, 0.8474, 0.7849], ["O", 0.1739, 0.8488, 0.9619], ["O", 0.6517, 0.8261, 0.962], ["Zr", 0.662, 0.7576, 0.7456], ["Hf", 0.5818, 0.0978, 0.745], ["O", 0.0141, 0.5068, 0.9619], ["Zr", 0.1598, 0.0361, 0.931], ["O", 0.3198, 0.1602, 0.663], ["Hf", 0.9576, 0.7566, 0.7012], ["Zr", 0.2376, 0.4636, 0.8149], ["Zr", 0.4984, 0.33, 0.9323], ["Zr", 0.7846, 0.0149, 0.6954], ["O", 0.5398, 0.2836, 0.8877], ["O", 0.7292, 0.1784, 0.7133], ["O", 0.9885, 0.0013, 0.6631], ["Zr", 0.5867, 0.6725, 0.9228], ["O", 0.3307, 0.6852, 0.6642], ["O", 0.7344, 0.8873, 0.9077], ["O", 0.8443, 0.6601, 0.9613], ["O", 0.9715, 0.7498, 0.7581], ["O", 0.4778, 0.99, 0.6633], ["Hf", 0.0321, 0.5755, 0.7533], ["Zr", 0.3148, 0.8334, 0.8193], ["O", 0.134, 0.0418, 0.7812], ["O", 0.7426, 0.5475, 0.8342], ["Zr", 0.1715, 0.2609, 0.8761], ["O", 0.9993, 0.496, 0.6617], ["O", 0.6298, 0.9223, 0.7331], ["Zr", 0.0885, 0.2953, 0.7479], ["O", 0.6435, 0.3214, 0.9614], ["O", 0.7246, 0.1448, 0.8959], ["O", 0.3364, 0.0144, 0.9116], ["Hf", 0.3078, 0.1605, 0.811], ["O", 0.5537, 0.2779, 0.7555], ["Zr", 0.4615, 0.4073, 0.7525], ["O", 0.3359, 0.1687, 0.9634], ["O", 0.3525, 0.3998, 0.8513], ["O", 0.8644, 0.5448, 0.7176], ["Zr", 0.6509, 0.8858, 0.8645]]}, "structure_after_r2scan": {"lattice_angstrom": [[9.228, 5.328, 0.0], [-9.228, 5.328, 0.0], [0.0, 0.0, 43.837]], "sites_fractional": [["Si", 0.0005, 0.4992, 0.6247], ["Si", 0.162, 0.8321, 0.6246], ["Si", 0.9955, 0.9989, 0.6253], ["Si", 0.1634, 0.3273, 0.6269], ["Si", 0.3326, 0.6706, 0.6266], ["Si", 0.3286, 0.1627, 0.6257], ["Si", 0.4992, 0.5002, 0.6187], ["Si", 0.6659, 0.8393, 0.6262], ["Si", 0.4966, 0.9993, 0.626], ["Si", 0.67, 0.3347, 0.6263], ["Si", 0.836, 0.6663, 0.6257], ["Si", 0.8339, 0.1679, 0.6251], ["C", 0.1663, 0.667, 0.6108], ["C", 0.331, 0.999, 0.6109], ["C", 0.1646, 0.1644, 0.6106], ["C", 0.3309, 0.5002, 0.6127], ["C", 0.4986, 0.8335, 0.6111], ["C", 0.4994, 0.3322, 0.6121], ["C", 0.6671, 0.6688, 0.6124], ["C", 0.832, 0.0008, 0.6105], ["C", 0.6648, 0.1661, 0.6115], ["C", 0.8333, 0.5002, 0.6106], ["C", 0.9977, 0.8338, 0.6106], ["C", 0.0013, 0.3331, 0.6108], ["Si", 0.1668, 0.6671, 0.568], ["Si", 0.3324, 0.9994, 0.568], ["Si", 0.1654, 0.1655, 0.568], ["Si", 0.3321, 0.5, 0.5677], ["Si", 0.4997, 0.8339, 0.5682], ["Si", 0.5, 0.3325, 0.5676], ["Si", 0.6672, 0.6676, 0.5676], ["Si", 0.8331, 0.0006, 0.5679], ["Si", 0.6665, 0.1663, 0.5683], ["Si", 0.8338, 0.4999, 0.568], ["Si", 0.0001, 0.8335, 0.5678], ["Si", 0.0001, 0.3326, 0.5681], ["C", 0.1667, 0.5, 0.5535], ["C", 0.3333, 0.8333, 0.5535], ["C", 0.1667, 1.0, 0.5535], ["C", 0.3333, 0.3333, 0.5535], ["C", 0.5, 0.6667, 0.5535], ["C", 0.5, 0.1667, 0.5535], ["C", 0.6667, 0.5, 0.5535], ["C", 0.8333, 0.8333, 0.5535], ["C", 0.6667, 1.0, 0.5535], ["C", 0.8333, 0.3333, 0.5535], ["C", 0.0, 0.6667, 0.5535], ["C", 0.0, 0.1667, 0.5535], ["Si", 0.1667, 0.5, 0.5103], ["Si", 0.3333, 0.8333, 0.5103], ["Si", 0.1667, 1.0, 0.5103], ["Si", 0.3333, 0.3333, 0.5103], ["Si", 0.5, 0.6667, 0.5103], ["Si", 0.5, 0.1667, 0.5103], ["Si", 0.6667, 0.5, 0.5103], ["Si", 0.8333, 0.8333, 0.5103], ["Si", 0.6667, 1.0, 0.5103], ["Si", 0.8333, 0.3333, 0.5103], ["Si", 0.0, 0.6667, 0.5103], ["Si", 0.0, 0.1667, 0.5103], ["C", 0.1667, 0.6667, 0.4959], ["C", 0.3333, 0.0, 0.4959], ["C", 0.1667, 0.1667, 0.4959], ["C", 0.3333, 0.5, 0.4959], ["C", 0.5, 0.8333, 0.4959], ["C", 0.5, 0.3333, 0.4959], ["C", 0.6667, 0.6667, 0.4959], ["C", 0.8333, 0.0, 0.4959], ["C", 0.6667, 0.1667, 0.4959], ["C", 0.8333, 0.5, 0.4959], ["C", 0.0, 0.8333, 0.4959], ["C", 0.0, 0.3333, 0.4959], ["Si", 0.1667, 0.6667, 0.4528], ["Si", 0.3333, 0.0, 0.4528], ["Si", 0.1667, 0.1667, 0.4528], ["Si", 0.3333, 0.5, 0.4528], ["Si", 0.5, 0.8333, 0.4528], ["Si", 0.5, 0.3333, 0.4528], ["Si", 0.6667, 0.6667, 0.4528], ["Si", 0.8333, 0.0, 0.4528], ["Si", 0.6667, 0.1667, 0.4528], ["Si", 0.8333, 0.5, 0.4528], ["Si", 0.0, 0.8333, 0.4528], ["Si", 0.0, 0.3333, 0.4528], ["C", 1.0, 0.5, 0.4386], ["C", 0.1667, 0.8333, 0.4386], ["C", 0.0, 0.0, 0.4386], ["C", 0.1667, 0.3333, 0.4386], ["C", 0.3333, 0.6667, 0.4386], ["C", 0.3333, 0.1667, 0.4386], ["C", 0.5, 0.5, 0.4386], ["C", 0.6667, 0.8333, 0.4386], ["C", 0.5, 1.0, 0.4386], ["C", 0.6667, 0.3333, 0.4386], ["C", 0.8333, 0.6667, 0.4386], ["C", 0.8333, 0.1667, 0.4386], ["Si", 1.0, 0.5, 0.3954], ["Si", 0.1667, 0.8333, 0.3954], ["Si", 0.0, 0.0, 0.3954], ["Si", 0.1667, 0.3333, 0.3954], ["Si", 0.3333, 0.6667, 0.3954], ["Si", 0.3333, 0.1667, 0.3954], ["Si", 0.5, 0.5, 0.3954], ["Si", 0.6667, 0.8333, 0.3954], ["Si", 0.5, 1.0, 0.3954], ["Si", 0.6667, 0.3333, 0.3954], ["Si", 0.8333, 0.6667, 0.3954], ["Si", 0.8333, 0.1667, 0.3954], ["C", 0.1667, 0.6667, 0.381], ["C", 0.3333, 0.0, 0.381], ["C", 0.1667, 0.1667, 0.381], ["C", 0.3333, 0.5, 0.381], ["C", 0.5, 0.8333, 0.381], ["C", 0.5, 0.3333, 0.381], ["C", 0.6667, 0.6667, 0.381], ["C", 0.8333, 0.0, 0.381], ["C", 0.6667, 0.1667, 0.381], ["C", 0.8333, 0.5, 0.381], ["C", 0.0, 0.8333, 0.381], ["C", 0.0, 0.3333, 0.381], ["H", 0.1667, 0.6667, 0.3566], ["H", 0.3333, 0.0, 0.3566], ["H", 0.1667, 0.1667, 0.3566], ["H", 0.3333, 0.5, 0.3566], ["H", 0.5, 0.8333, 0.3566], ["H", 0.5, 0.3333, 0.3566], ["H", 0.6667, 0.6667, 0.3566], ["H", 0.8333, 0.0, 0.3566], ["H", 0.6667, 0.1667, 0.3566], ["H", 0.8333, 0.5, 0.3566], ["H", 0.0, 0.8333, 0.3566], ["H", 0.0, 0.3333, 0.3566], ["Si", 0.0012, 0.4992, 0.9993], ["Si", 0.1669, 0.8352, 0.9999], ["Si", 0.0014, 0.0007, 0.9999], ["Si", 0.1683, 0.3342, 0.0012], ["Si", 0.334, 0.6689, 0.0012], ["Si", 0.3338, 0.1673, 0.0006], ["Si", 0.5002, 0.4982, 0.0001], ["Si", 0.6663, 0.8315, 0.0008], ["Si", 0.504, 0.9992, 0.0001], ["Si", 0.6634, 0.3306, 0.9982], ["Si", 0.8345, 0.6649, 0.9982], ["Si", 0.8349, 0.1659, 0.0001], ["C", 0.1659, 0.6676, 0.0142], ["C", 0.3359, 0.0001, 0.0136], ["C", 0.1674, 0.1667, 0.0147], ["C", 0.3358, 0.5021, 0.0145], ["C", 0.5013, 0.8334, 0.015], ["C", 0.5001, 0.3329, 0.0144], ["C", 0.6682, 0.6653, 0.0135], ["C", 0.8339, 0.9987, 0.0142], ["C", 0.6677, 0.1672, 0.0136], ["C", 0.8327, 0.4975, 0.0128], ["C", 0.9997, 0.8325, 0.0137], ["C", 0.0002, 0.3332, 0.0142], ["Si", 0.1661, 0.6668, 0.0573], ["Si", 0.3339, 0.9999, 0.0572], ["Si", 0.1667, 0.1666, 0.0575], ["Si", 0.3341, 0.5005, 0.0575], ["Si", 0.5002, 0.8334, 0.0577], ["Si", 0.5001, 0.3333, 0.0573], ["Si", 0.6672, 0.6663, 0.0571], ["Si", 0.8335, 0.9996, 0.0573], ["Si", 0.6667, 0.167, 0.0571], ["Si", 0.833, 0.4993, 0.0566], ["Si", 0.9996, 0.8328, 0.057], ["Si", 0.9996, 0.3333, 0.0573], ["C", 0.1667, 0.5, 0.0717], ["C", 0.3333, 0.8333, 0.0717], ["C", 0.1667, 1.0, 0.0717], ["C", 0.3333, 0.3333, 0.0717], ["C", 0.5, 0.6667, 0.0717], ["C", 0.5, 0.1667, 0.0717], ["C", 0.6667, 0.5, 0.0717], ["C", 0.8333, 0.8333, 0.0717], ["C", 0.6667, 1.0, 0.0717], ["C", 0.8333, 0.3333, 0.0717], ["C", 0.0, 0.6667, 0.0717], ["C", 0.0, 0.1667, 0.0717], ["Si", 0.1667, 0.5, 0.1149], ["Si", 0.3333, 0.8333, 0.1149], ["Si", 0.1667, 1.0, 0.1149], ["Si", 0.3333, 0.3333, 0.1149], ["Si", 0.5, 0.6667, 0.1149], ["Si", 0.5, 0.1667, 0.1149], ["Si", 0.6667, 0.5, 0.1149], ["Si", 0.8333, 0.8333, 0.1149], ["Si", 0.6667, 1.0, 0.1149], ["Si", 0.8333, 0.3333, 0.1149], ["Si", 0.0, 0.6667, 0.1149], ["Si", 0.0, 0.1667, 0.1149], ["C", 0.1667, 0.6667, 0.1293], ["C", 0.3333, 0.0, 0.1293], ["C", 0.1667, 0.1667, 0.1293], ["C", 0.3333, 0.5, 0.1293], ["C", 0.5, 0.8333, 0.1293], ["C", 0.5, 0.3333, 0.1293], ["C", 0.6667, 0.6667, 0.1293], ["C", 0.8333, 0.0, 0.1293], ["C", 0.6667, 0.1667, 0.1293], ["C", 0.8333, 0.5, 0.1293], ["C", 0.0, 0.8333, 0.1293], ["C", 0.0, 0.3333, 0.1293], ["Si", 0.1667, 0.6667, 0.1723], ["Si", 0.3333, 0.0, 0.1723], ["Si", 0.1667, 0.1667, 0.1723], ["Si", 0.3333, 0.5, 0.1723], ["Si", 0.5, 0.8333, 0.1723], ["Si", 0.5, 0.3333, 0.1723], ["Si", 0.6667, 0.6667, 0.1723], ["Si", 0.8333, 0.0, 0.1723], ["Si", 0.6667, 0.1667, 0.1723], ["Si", 0.8333, 0.5, 0.1723], ["Si", 0.0, 0.8333, 0.1723], ["Si", 0.0, 0.3333, 0.1723], ["C", 1.0, 0.5, 0.1865], ["C", 0.1667, 0.8333, 0.1865], ["C", 0.0, 0.0, 0.1865], ["C", 0.1667, 0.3333, 0.1865], ["C", 0.3333, 0.6667, 0.1865], ["C", 0.3333, 0.1667, 0.1865], ["C", 0.5, 0.5, 0.1865], ["C", 0.6667, 0.8333, 0.1865], ["C", 0.5, 1.0, 0.1865], ["C", 0.6667, 0.3333, 0.1865], ["C", 0.8333, 0.6667, 0.1865], ["C", 0.8333, 0.1667, 0.1865], ["Si", 1.0, 0.5, 0.2297], ["Si", 0.1667, 0.8333, 0.2297], ["Si", 0.0, 0.0, 0.2297], ["Si", 0.1667, 0.3333, 0.2297], ["Si", 0.3333, 0.6667, 0.2297], ["Si", 0.3333, 0.1667, 0.2297], ["Si", 0.5, 0.5, 0.2297], ["Si", 0.6667, 0.8333, 0.2297], ["Si", 0.5, 1.0, 0.2297], ["Si", 0.6667, 0.3333, 0.2297], ["Si", 0.8333, 0.6667, 0.2297], ["Si", 0.8333, 0.1667, 0.2297], ["C", 0.1667, 0.6667, 0.2441], ["C", 0.3333, 0.0, 0.2441], ["C", 0.1667, 0.1667, 0.2441], ["C", 0.3333, 0.5, 0.2441], ["C", 0.5, 0.8333, 0.2441], ["C", 0.5, 0.3333, 0.2441], ["C", 0.6667, 0.6667, 0.2441], ["C", 0.8333, 0.0, 0.2441], ["C", 0.6667, 0.1667, 0.2441], ["C", 0.8333, 0.5, 0.2441], ["C", 0.0, 0.8333, 0.2441], ["C", 0.0, 0.3333, 0.2441], ["H", 0.1667, 0.6667, 0.2685], ["H", 0.3333, 0.0, 0.2685], ["H", 0.1667, 0.1667, 0.2685], ["H", 0.3333, 0.5, 0.2685], ["H", 0.5, 0.8333, 0.2685], ["H", 0.5, 0.3333, 0.2685], ["H", 0.6667, 0.6667, 0.2685], ["H", 0.8333, 0.0, 0.2685], ["H", 0.6667, 0.1667, 0.2685], ["H", 0.8333, 0.5, 0.2685], ["H", 0.0, 0.8333, 0.2685], ["H", 0.0, 0.3333, 0.2685], ["O", 0.3126, 0.341, 0.7872], ["O", 0.504, 0.4946, 0.9621], ["O", 0.3119, 0.0347, 0.85], ["O", 0.1205, 0.1096, 0.8375], ["Zr", 0.1906, 0.9092, 0.7552], ["O", 0.4984, 0.9063, 0.9026], ["O", 0.0135, 0.0063, 0.9627], ["Zr", 0.8454, 0.3691, 0.6912], ["O", 0.5051, 0.9379, 0.8438], ["O", 0.9813, 0.1295, 0.716], ["Zr", 0.5034, 0.0815, 0.8755], ["O", 0.815, 0.8177, 0.7133], ["O", 0.2665, 0.2802, 0.7276], ["O", 0.1677, 0.3112, 0.6634], ["O", 0.3539, 0.0119, 0.7908], ["O", 0.1473, 0.7549, 0.8488], ["O", 0.0609, 0.0483, 0.8925], ["Zr", 0.315, 0.8323, 0.6884], ["O", 0.8798, 0.4793, 0.8966], ["O", 0.0636, 0.3534, 0.8464], ["O", 0.1406, 0.7218, 0.7191], ["Zr", 0.5691, 0.4606, 0.8572], ["O", 0.5085, 0.2953, 0.8207], ["O", 0.3848, 0.5834, 0.9127], ["O", 0.6174, 0.5203, 0.9066], ["O", 0.1874, 0.7395, 0.7804], ["O", 0.6817, 0.3399, 0.6631], ["O", 0.0405, 0.8187, 0.907], ["O", 0.512, 0.9869, 0.9619], ["O", 0.9859, 0.1907, 0.7853], ["Zr", 0.8327, 0.6646, 0.7962], ["O", 0.1523, 0.4779, 0.7743], ["O", 0.1252, 0.9585, 0.714], ["O", 0.5959, 0.6624, 0.8543], ["O", 0.3825, 0.9569, 0.7292], ["Hf", 0.938, 0.0111, 0.8068], ["O", 0.722, 0.2489, 0.8454], ["O", 0.8102, 0.9953, 0.8424], ["O", 0.1538, 0.8262, 0.6626], ["Zr", 0.1649, 0.1488, 0.6899], ["Zr", 0.6924, 0.0123, 0.9335], ["O", 0.6364, 0.5654, 0.7753], ["Zr", 0.6916, 0.3075, 0.8033], ["O", 0.5027, 0.5657, 0.7271], ["O", 0.0531, 0.3283, 0.9037], ["O", 0.0022, 0.3945, 0.7263], ["O", 0.3319, 0.6789, 0.9636], ["O", 0.2893, 0.2621, 0.913], ["Hf", 0.8864, 0.3235, 0.875], ["O", 0.1755, 0.3476, 0.9645], ["O", 0.8673, 0.4837, 0.7846], ["O", 0.6759, 0.132, 0.7849], ["Zr", 0.1877, 0.4855, 0.9333], ["O", 0.9468, 0.8275, 0.8281], ["O", 0.3428, 0.6554, 0.8213], ["O", 0.6729, 0.8588, 0.6628], ["O", 0.1684, 0.6584, 0.9157], ["Zr", 0.9634, 0.6277, 0.9288], ["O", 0.8283, 0.1533, 0.9629], ["Zr", 0.0887, 0.8977, 0.8621], ["O", 0.8383, 0.1733, 0.6624], ["O", 0.8461, 0.6732, 0.6623], ["Zr", 0.3316, 0.8404, 0.9326], ["O", 0.791, 0.8398, 0.7831], ["O", 0.1717, 0.8458, 0.9616], ["O", 0.6573, 0.8277, 0.963], ["Zr", 0.664, 0.7476, 0.7442], ["Hf", 0.5828, 0.0881, 0.7451], ["O", 0.0141, 0.5063, 0.9615], ["Zr", 0.1581, 0.0352, 0.9311], ["O", 0.3211, 0.1583, 0.6627], ["Hf", 0.9592, 0.7497, 0.7003], ["Zr", 0.2274, 0.4499, 0.8145], ["Zr", 0.495, 0.3206, 0.9308], ["Zr", 0.7866, 0.0091, 0.695], ["O", 0.5388, 0.2797, 0.8868], ["O", 0.7272, 0.1681, 0.7129], ["O", 0.9877, 0.9997, 0.6628], ["Zr", 0.5805, 0.6604, 0.9284], ["O", 0.3301, 0.6826, 0.6638], ["O", 0.7084, 0.8584, 0.906], ["O", 0.8379, 0.6589, 0.9607], ["O", 0.9685, 0.7398, 0.758], ["O", 0.4758, 0.9865, 0.663], ["Hf", 0.0308, 0.5667, 0.7527], ["Zr", 0.306, 0.8249, 0.8195], ["O", 0.1276, 0.0327, 0.7812], ["O", 0.7459, 0.5224, 0.8326], ["Zr", 0.1631, 0.2535, 0.8761], ["O", 0.9984, 0.4932, 0.6616], ["O", 0.6286, 0.9107, 0.7323], ["Zr", 0.0907, 0.2878, 0.748], ["O", 0.6417, 0.3217, 0.9609], ["O", 0.731, 0.1493, 0.8982], ["O", 0.3417, 0.0227, 0.9123], ["Hf", 0.2988, 0.1527, 0.8112], ["O", 0.5571, 0.2688, 0.7544], ["Zr", 0.4645, 0.3972, 0.7518], ["O", 0.3336, 0.1687, 0.9631], ["O", 0.3403, 0.3793, 0.8493], ["O", 0.865, 0.5383, 0.7165], ["Zr", 0.6323, 0.8575, 0.8618]]}, "definitions": "The barrier for holes is the channel's valence edge less the insulator's, and that for electrons is the insulator's conduction edge less the channel's. By our own rule, the glass's valence edge passes over one filled level for every 20 anions, which in oxides usually puts it 0.2 to 0.7 eV under the highest, and with nitrogen can put it further. Its conduction edge passes over up to as many empty levels that are spread over fewer than ten atoms.", "run_times": ["r²SCAN and HSE06 on the channel's crystal (8 atoms): 8 s on 16 vCPUs (Intel Xeon).", "melt, quench and vibrations of the glass with PET-MAD, 6 runs (105 atoms): 776 to 2,480 s each on 4 vCPUs (AMD EPYC, Intel Xeon).", "r²SCAN relaxation of the glass in the DFT code, 6 runs (105 atoms): 126 to 591 s each on 16 vCPUs (AMD EPYC, Intel Xeon).", "levels of the glass in the DFT code, once with HSE06 and twice with dielectric-dependent PBE0, 6 runs (105 atoms): 230 to 538 s each on 16 vCPUs (AMD EPYC, Intel Xeon).", "melt and quench of the insulator on the channel with PET-MAD, 10 runs (270 atoms): 775 to 1,828 s each on 16 vCPUs (AMD EPYC, Intel Xeon).", "r²SCAN relaxation of the stack in the DFT code, 10 runs (366 atoms): 192 to 492 s each on 16 vCPUs (AMD EPYC, Intel Xeon)."]}